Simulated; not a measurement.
{"step": "Rh(cod)(Cp)* + O* → Rh(cyclo[CH2CH2CHCHCH2CHCHCH])(Cp)* + OH*", "abbreviations": {"cod": "1,5-cyclooctadiene, C8H12", "Cp": "cyclopentadienyl, C5H5"}, "face": "Rh(100)", "about": "Part of a network of reactions for the thermal atomic layer deposition of Rh on itself. The slab was cut from the crystal at rev-vdW-DF2's lattice (a = 3.811 Å), and is 7.6 Å thick, with its lowest 60% of atoms held. In rev-vdW-DF2 its surface energy is 14% above that of the lowest face that was tried, (111). In rev-vdW-DF2's tests of this slab with Cl, CO and an adatom, a finer k-mesh than the energies' moved an energy of adsorption by up to 0.01 eV (0.6%), a wider cell (where the site was the same) by 0.007 eV (0.4%), and more held layers by 0.02 eV (1.1%), where the percentages are of those energies' mean size.", "method": "Plane-wave PAW DFT in our DFT code. rev-vdW-DF2 made the structures and vibrations, from starts that learned potentials proposed, and r²SCAN+rVV10, optB88-vdW and RPBE are single points on those structures. optB88-vdW is close kin to rev-vdW-DF2, so their agreement shows little, and RPBE has no dispersion, so it binds large fragments too weakly. A star marks what is adsorbed. Each fragment is alone in its cell on a clean face, where a film that grows is crowded and rough. Energies are electronic, with no zero-point energy unless they say so. The slab is Rh125, with its lowest 75 atoms held, in a cell of 1.82 nm² by 27.5 Å, with a dipole correction. Its k-mesh is 2×2 shifted for structures and 3×3 shifted for energies, which are extrapolated from a Gaussian smearing of 0.2 eV. Each energy had a search for lower electronic states. rev-vdW-DF2's also tested for a magnet, and the other methods have spin only where it found one. Wavenumbers are with the slab held still, so by the reduced mass the stretch of a bond to one of its atoms is too low, by up to about half where that atom is much the lighter. Reactants and products are each at their lowest found, and apart, from runs that aren't among those timed here. For a metal complex that any cycle doses, a whole silane, H2, O2, O3 and N2O, that is only among the forms in which it lands from the gas. Atoms count as bonded within 1.22 times the sum of their covalent radii plus 0.1 Å, and hollows of different stacking aren't told apart.", "search": "The learned potential PET-MAD began 18 scans and 40 guesses with the bonds half made, and refined the lowest, which it also tried at 24 other places. Another learned potential climbed from 32 copies of the lowest tops. DFT tried 4 of the lowest paths, and a lower one may exist. Moves between sites and conformers are taken to be faster than the step. One calculator jumped between all these structures, which is the likely cause of any warning on its trajectory's energy.", "known_errors": ["Against 15 barriers of small molecules on Ru, Rh, Ir and NiAl, derived from measurements (three are those of functionals that match molecular beams, one of them RPBE), the mean absolute error was 0.41 eV (46% of the mean size) in rev-vdW-DF2, 0.50 (55%) in r²SCAN+rVV10, 0.35 (39%) in optB88-vdW and 0.16 (18%) in RPBE. On average rev-vdW-DF2 put the 7 from the gas 0.56 eV (77%) too low, the 5 splittings on the surface 0.29 eV (31%) too low and the 3 recombinations 0.28 eV (22%) too high. In rev-vdW-DF2, 29 differences between them of over 0.2 eV (0.87 on average) were 58% off, and 86% had the right sign. So rev-vdW-DF2 missed our pass mark (0.2 eV and 25%, with differences under 50% off and 85% right in sign). RPBE met it. Trends between faces are barely tested. No measured case had a halogen, a precursor or a large ligand, or was on Mo or a silicide.", "In all 26 whole reactions that were checked against tabulated enthalpies (of metal halides, carbonyls and RuO₄), all four methods put the way from the gaseous precursor to the film too far uphill, by a mean 1.6 to 1.9 eV a molecule (47% to 57% of the mean size). Their spread doesn't show this error, and how it's shared among the steps is unknown.", "A random 162 steps were searched again on PET-MAD alone, about three times as hard and from another seed. In rev-vdW-DF2 its top was over 0.1 eV lower (about 14% of a typical barrier) in 24, and that much higher in 11. Only 10 of the lower ones were converged saddles that lead to the products, and those were at most 0.5 eV lower.", "As a test of the program alone, VASP made r²SCAN+rVV10 single points on the same structures for 1099 steps of smaller fragments without spin. Its barriers differed from our DFT code's by a mean 0.004 eV (0.6% of their mean size), and by at most 0.03."], "outcome": "The top is a saddle that was converged on DFT's forces, with a negative curvature along its mode. DFT relaxations from its two sides gave the structures before and after it. Those could stop at 0.05 eV/Å, so either may be a shelf and no true minimum.", "top_above_the_reactants_eV": {"r²SCAN+rVV10": 1.69, "optB88-vdW": 1.54, "RPBE": 1.82}, "reaction_energy_eV": {"rev-vdW-DF2": -2.14, "r²SCAN+rVV10": -2.51, "optB88-vdW": -2.06, "RPBE": -0.61, "range": "1.90 eV, 104% of their mean size (0.45 eV without RPBE)", "signs": "agree"}, "rates": {"about": "By transition-state theory, at kT/h over the highest in free energy of the top and the two sides, with no tunnelling, diffusion or count of equivalent paths. Where two fragments meet, a constant is per site, and is to be multiplied by both coverages. The adsorbate's atoms vibrate harmonically on a rigid slab, with imaginary modes and those under 50 cm⁻¹ raised to that, which understates the entropy of what is loosely bound.", "°C": [200, 300, 400], "forward": {"rev-vdW-DF2_zero_point_change_to_the_top_eV": -0.18, "rev-vdW-DF2_prefactor_over_the_top_at_300_°C_per_s": "3.8e+12", "log10_rate_constant_per_s": {"rev-vdW-DF2": [-2.3, 0.3, 2.2], "r²SCAN+rVV10": [-3.5, -0.7, 1.3], "optB88-vdW": [-2.0, 0.6, 2.4], "RPBE": [-5.0, -1.9, 0.3], "range": [3.0, 2.5, 2.1], "range_without_RPBE": [1.5, 1.3, 1.1]}}, "backward": {"rev-vdW-DF2_zero_point_change_to_the_top_eV": -0.05, "rev-vdW-DF2_prefactor_over_the_top_at_300_°C_per_s": "1.7e+14", "log10_rate_constant_per_s": {"rev-vdW-DF2": [-24.9, -18.0, -13.2], "r²SCAN+rVV10": [-30.0, -22.3, -16.8], "optB88-vdW": [-23.7, -17.0, -12.3], "RPBE": [-11.2, -6.7, -3.5], "range": [18.8, 15.6, 13.3], "range_without_RPBE": [6.3, 5.3, 4.5]}}}, "in_rev-vdW-DF2": {"apart": {"Rh(cod)(Cp)*": "C to 1 Rh (×4); C to 2 Rh", "O*": "O to 4 Rh", "Rh(cyclo[CH2CH2CHCHCH2CHCHCH])(Cp)*": "Rh to 4 Rh; C to 1 Rh (×7); C to 2 Rh", "OH*": "O to 2 Rh"}, "along_the_path": {"before": {"eV_against_the_top_on_the_structures_mesh": -1.55, "parting_C6–H7_Å": 1.1, "forming_H7–O32_Å": 4.57, "bonded": "C to 1 Rh (×4); C to 2 Rh; O to 2 Rh"}, "top": {"eV_against_the_top_on_the_structures_mesh": 0.0, "parting_C6–H7_Å": 1.53, "forming_H7–O32_Å": 1.13, "bonded": "C to 1 Rh (×4); C to 2 Rh; O to 2 Rh"}, "after": {"eV_against_the_top_on_the_structures_mesh": -0.48, "parting_C6–H7_Å": 2.5, "forming_H7–O32_Å": 0.98, "bonded": "C to 1 Rh (×5); O to 2 Rh"}}, "at_the_top": {"bonds_to_the_slab_Å": {"C22–Rh(s)": [2.15], "C24–Rh(s)": [2.16], "C26–Rh(s)": [2.28], "C28–Rh(s)": [2.33, 2.5], "C30–Rh(s)": [2.24], "O32–Rh(s)": [2.02, 2.04]}, "own_bonds_Å": {"Rh1–C2": 2.06, "Rh1–C4": 2.31, "C2–C4": 1.45, "C4–C6": 1.42, "C6–C9": 1.52, "Rh1–C12": 2.12, "C9–C12": 1.53, "Rh1–C14": 2.12, "C12–C14": 1.42, "C14–C16": 1.51, "C2–C19": 1.53, "C16–C19": 1.53, "C22–C24": 1.48, "C24–C26": 1.47, "Rh1–C28": 2.17, "C26–C28": 1.46, "Rh1–C30": 2.35, "C22–C30": 1.48, "C28–C30": 1.48}, "bader_charge_e": -0.55, "bader_charges_e": {"Rh1": 0.4, "C2": -0.07, "C4": -0.05, "C6": -0.14, "C9": 0.05, "C12": -0.07, "C14": -0.08, "C16": 0.06, "C19": 0.05, "C22": -0.1, "C24": -0.09, "C26": -0.15, "C28": -0.2, "C30": -0.21, "O32": -0.95}, "work_function_eV": {"clean": 5.37, "with_it": 4.25}, "d_band_centre_of_the_bonded_atoms_when_clean_eV": -1.69, "largest_move_of_a_slab_atom_Å": 0.12, "wavenumbers_cm-1": "1019i 33 37 64 70 77 92 100 109 129 157 168 192 254 279 290 317 323 326 372 388 415 426 465 506 508 531 558 568 667 676 713 727 737 745 763 778 780 823 832 840 848 852 890 897 908 911 938 946 968 972 984 1000 1003 1010 1038 1073 1120 1148 1154 1168 1172 1195 1203 1219 1226 1255 1266 1283 1302 1306 1313 1327 1348 1358 1420 1428 1444 1458 1460 2895 2904 2956 2958 2961 2966 2979 2994 2996 2998 3013 3020 3028 3045 3080 3084", "structure_Å": "Rh1 0.00 0.00 4.14; C2 -1.52 -0.88 5.24; H3 -2.40 -0.22 5.16; C4 -1.40 -1.84 4.16; H5 -2.21 -1.83 3.41; C6 -0.49 -2.93 4.07; H7 -0.06 -2.96 2.60; H8 -0.91 -3.91 3.83; C9 0.78 -2.86 4.89; H10 1.53 -3.54 4.44; H11 0.63 -3.22 5.92; C12 1.36 -1.44 4.90; H13 2.28 -1.33 4.32; C14 1.11 -0.45 5.89; H15 1.88 0.32 6.01; C16 0.20 -0.63 7.09; H17 0.69 -1.22 7.88; H18 0.02 0.37 7.52; C19 -1.14 -1.25 6.68; H20 -1.94 -0.92 7.35; H21 -1.11 -2.35 6.77; C22 -0.57 2.15 2.07; H23 -1.18 2.88 2.63; C24 0.90 2.25 2.08; H25 1.40 3.06 2.62; C26 1.44 0.88 2.11; H27 2.44 0.62 2.45; C28 0.33 -0.06 2.00; H29 0.41 -1.15 2.01; C30 -0.92 0.72 2.10; H31 -1.92 0.33 2.33; O32 0.16 -3.11 1.50; Rh(s) -1.15 2.63 0.06; Rh(s) 1.53 2.65 0.06; Rh(s) 1.59 -0.04 0.04; Rh(s) -1.20 -0.05 0.02; Rh(s) -1.23 -2.78 0.08; Rh(s) 1.60 -2.79 0.09"}}, "notes": ["Rh(cod)(Cp)* is taken as it lands from the gas, with no full bond from its Rh to the slab. A form with one may be much lower, and may be the one in which it lands on another face.", "Whatever has over nine atoms other than H is in a wider cell than the rest. Each energy is taken against its own cell's clean slab."], "doubts": ["Some of these results are doubtful; see the notes after them."], "notes_on_the_results": {"doubts": ["Rh(cyclo[CH2CH2CHCHCH2CHCHCH])(Cp)* has a ring that lies on the slab, and holds its Rh by only one carbon, so it's well on the way to splitting."]}, "run_times": ["a search for a fragment's poses with the learned potential PET-MAD (156 atoms): 2,037 s on 16 vCPUs (AMD EPYC).", "a search for a step's saddles with the learned potential PET-MAD (157 atoms): 4,625 s on 16 vCPUs (AMD EPYC).", "rev-vdW-DF2 search for a saddle and its ends in our DFT code, with the learned potential PET-MAD choosing the steps, 3 runs (157 atoms): 3,511 to 38,784 s each on 16 vCPUs (Intel Xeon).", "rev-vdW-DF2 relaxation of a slab in our DFT code (125 atoms): 209 s on 16 vCPUs (Intel Xeon).", "a run of our DFT code that needed more memory, 2 runs (125 to 157 atoms): 283 to 1,071 s each on 16 vCPUs (Intel Xeon).", "rev-vdW-DF2 single point on a slab in our DFT code, with a search for lower electronic states, 2 runs (125 to 157 atoms): 957 to 1,091 s each on 32 vCPUs (Intel Xeon).", "r²SCAN+rVV10 single point on a slab in our DFT code, with a search for lower electronic states, 2 runs (125 to 157 atoms): 551 to 1,228 s each on 16 vCPUs (Intel Xeon).", "optB88-vdW single point on a slab in our DFT code, with a search for lower electronic states, 2 runs (125 to 157 atoms): 224 to 493 s each on 16 vCPUs (AMD EPYC, Intel Xeon).", "RPBE single point on a slab in our DFT code, with a search for lower electronic states, 2 runs (125 to 157 atoms): 101 to 197 s each on 16 vCPUs (AMD EPYC, Intel Xeon).", "rev-vdW-DF2 single point on a slab in our DFT code, with a search for lower electronic states (125 atoms): 273 s on 16 vCPUs (Intel Xeon).", "searches for saddles and their ends with a learned potential, and not DFT (157 atoms): 32 s on one shared H100.", "rev-vdW-DF2 relaxation of a held top in our DFT code, with the learned potential PET-MAD choosing the steps (157 atoms): 287 s on 16 vCPUs (Intel Xeon).", "rev-vdW-DF2 force constants of an adsorbate by finite differences in our DFT code, 6 runs (157 atoms): 1,970 to 3,303 s each on 16 vCPUs (Intel Xeon)."]}